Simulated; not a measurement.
{"formula": "TiTaPt6", "space_group": "P4/mmm", "property": "altermagnetism and spin splitting", "method": {"name": "r²SCAN", "program": "dft", "known_error": "Its classing of a given order agreed with a second analysis for all 137 antiferromagnets in our tests, so it is as sure as the calculated order and structure."}, "notes": ["In the calculated order, spins are opposed in all of the Ti–Ti pairs at 3.95 Å and in none at 5.59 Å. The real crystal's pattern can be another.", "The values leave out spin–orbit coupling.", "The remaining notes are on the crystal's structure and ground state.", "r²SCAN can give a metal moments that are too large, or that the real one lacks, and can choose the wrong order."], "values": {"is_altermagnet": false, "largest_spin_moment_within_a_sphere_μB": 0.51}, "structure": {"cell": {"a": 3.951, "c": 7.884}, "sites": [["Ti", "1a", 0, 0, 0], ["Ta", "1b", 0, 0, 0.5], ["Pt", "1c", 0.5, 0.5, 0], ["Pt", "1d", 0.5, 0.5, 0.5], ["Pt", "4i", 0, 0.5, 0.2507]], "relaxed_in": "r²SCAN", "starting_structure": "a calculated one from the Alexandria database"}, "ground_state": {"method": "r²SCAN", "program": "dft", "energy_above_hull_meV_per_atom": 82, "magnetic_order": "antiferromagnetic"}, "notes_on_the_results": {"notes": ["It isn't an altermagnet, since a translation takes one spin's atoms to the other's, which makes the two spins' bands the same at every k-point. None of the orders that were searched is one."]}}